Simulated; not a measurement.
{"formula": "ZrCr2", "space_group": "I4_1/amd", "property": "electron–phonon coupling and superconductivity", "method": {"name": "An attempt at harmonic phonons and their coupling to the electrons by linear response in r²SCAN, without spin–orbit coupling, and then at the isotropic Eliashberg equations, with an assumed μ* of 0.13, the conventional value (arXiv:cond-mat/9604124), which we take at the phonons' root mean square energy", "program": "dft", "known_error": "In our tests on 39 superconductors it gave 0.3 to 5.5 times the measured transition temperature, and typically 1.3 times, on 20 its λ was typically 1.5 times the value inferred from experiment, and a few metals that hardly superconduct, or don't, got transitions of up to 12 K."}, "notes": ["The remaining notes are on the crystal's structure and ground state.", "r²SCAN puts the magnetic metals Cr, Fe and Co too low in energy beside many of their compounds, so one that has been made can seem unstable, most of all where that element is among its competing phases.", "r²SCAN can give a metal moments that are too large, or that the real one lacks, and can choose the wrong order.", "r²SCAN's large moments on Cr made several metals' volumes over 5% too large in our tests."], "caution": "Some of these results are doubtful; see the notes after them.", "structure": {"origin_choice": 2, "cell": {"a": 5.372, "c": 6.942}, "sites": [["Zr", "4a", 0, 0.75, 0.125], ["Cr", "8d", 0, 0, 0.5]], "relaxed_in": "r²SCAN", "starting_structure": "a measured one from the Crystallography Open Database"}, "values": {"electron_phonon_coupling_lambda": null, "superconducting_temperature_K": null}, "ground_state": {"method": "r²SCAN", "program": "dft", "energy_above_hull_meV_per_atom": 119, "magnetic_order": "antiferromagnetic"}, "notes_on_the_results": {"notes": ["No value is given. The ground state has moments, which a run in PBEsol didn't keep, and this calculation is of the crystal without them.", "The run's numbers follow all the same. They may be far off.", "The DFT code relaxed the crystal again in r²SCAN, where its volume is 10.4% smaller, its cell's proportions change by 9% and its space group becomes Fd-3m. Linear response gave its harmonic phonons and their coupling to the electrons, on a mesh that stands for a supercell 12 Å wide. The electrons' smearing of 0.4 eV, with which the phonons were calculated, can hide a weak charge-density wave. For the sums over the Fermi surface, the phonons and their coupling were interpolated onto a much denser mesh.", "Coupling: λ = 0.27, with 0.53 states per eV per atom at r²SCAN's Fermi level. The density of states is averaged over much less than 0.1 eV, and a mean over that range differs from it. The phonons that couple have a logarithmic mean of 21.5 meV and a root mean square of 24.9 meV, so λ⟨ω²⟩ = 170 meV². That product goes inversely as the mass of the atoms that move, so it weighs light atoms most, and compares the strength of scattering only between crystals of like masses. The highest phonon is 41.3 meV.", "Phonons under 23.0 meV give half of λ. By wavevector, the 36% of the zone that couples most strongly gives half. The three lowest of the 18 branches give 25%. By the atoms that move, Zr gives 0.10 and Cr gives 0.17.", "Transition: the isotropic Eliashberg equations give none down to 0.1 K with an assumed repulsion of μ* = 0.13, or even 0.10.", "The coupling makes the electrons 1 + λ = 1.27 times as heavy, and with that their heat capacity over the temperature is γ = 4.80 mJ/(mol K²) per formula unit. The bands alone give a plasma energy of E = 4.0 eV and a Fermi speed of v = 0.41 × 10⁶ m/s, in the mean over directions. With no isotropic transition, no gap, penetration depth or coherence length is given.", "With an eighth of the points on the mesh for the Fermi surface, λ comes out within 1%. The full mesh's density of states is within 3% of the converged one. The phonons' own mesh wasn't refined. At q = (0.5, 0.5, 0.5) in the reciprocal axes of the cell that it relaxes to, in another space group, where a distortion would double the primitive cell, the phonons are merely interpolated, so an instability there could be missed.", "The remaining notes are on the crystal's structure and ground state.", "Its volume ends 7% larger than in the measured structure from which it began, which is beyond the usual error.", "The crystal's relaxation began in space group Fd-3m with 6 atoms in the primitive cell, and didn't keep that symmetry."]}, "run_times": {"this_property": ["r²SCAN single point (6 atoms, 5×5×5 k-mesh): 8 s on 4 vCPUs (AMD EPYC).", "r²SCAN relaxation, 2 runs (6 atoms): 10 s (432 k-points, 3 steps) and 13 s (7×7×7 k-mesh, 6 steps) on 4 vCPUs (AMD EPYC).", "r²SCAN relaxation (6 atoms, 10×10×10 k-mesh, 2 steps): 9 s on 16 vCPUs (AMD EPYC).", "r²SCAN DFPT electron–phonon coupling with its ground state, Boltzmann resistivity and Eliashberg equations (6 atoms, 432 k-points, 16-point q-mesh, 8,192-point fine k- and q-mesh): 34 min on 32 vCPUs (AMD EPYC).", "Together these used 18 vCPU-hours."]}}